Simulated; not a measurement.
{"formula": "BaSr3Ir", "space_group": "P2_1", "property": "Mössbauer parameters", "of": {"nucleus": "193Ir"}, "method": {"name": "r²SCAN+rVV10", "program": "dft", "known_error": "These runs use's own PAW data, which differ from the ground state's."}, "notes": ["Spin–orbit coupling is left out, which can move the gradients at and beside Ir. In our tests it moved some heavy elements' by next to nothing, and Bi's in Bi₂Se₃ by over half."], "values": {"sites": {"Ir": {"isomer_shift_mm_per_s": 2.96, "quadrupole_splitting_mm_per_s": 1.44, "Vzz_1e21_V_per_m2": 8.67, "asymmetry": 0.67, "Vzz_axis": "along its bonds to Ba and Sr"}}}, "structure": {"cell": {"a": 7.368, "b": 7.115, "c": 8.672, "beta": 89.86}, "sites": [["Ba", "2a", 0.0835, 0, 0.3619], ["Sr", "2a", 0.0694, 0.0185, 0.8865], ["Sr", "2a", 0.4243, 0.5517, 0.3593], ["Sr", "2a", 0.43, 0.5371, 0.8878], ["Ir", "2a", 0.2448, 0.7829, 0.1293]], "relaxed_in": "r²SCAN+rVV10", "starting_structure": "a calculated one from the Open Quantum Materials Database"}, "ground_state": {"method": "r²SCAN+rVV10", "program": "dft", "energy_above_hull_meV_per_atom": 16, "magnetic_order": null}, "notes_on_the_results": {"notes": ["The parameters are for atoms at rest. Velocities are for the γ ray of 73 keV. The splitting has the sign of eQVzz, for the ground level's tabulated quadrupole moment Q of +751 mb (Stone, IAEA, INDC(NDS)-0833, 2021).", "By Löwdin's projections in the DFT code, Ir's d orbitals hold 8.34 electrons, and dxy + dx²−y² − (dxz + dyz)/2 − dz² is +0.06, with z along the axis of Vzz. These counts move charge from anions to cations, so they compare only between sites with like neighbours, and to about 0.03 electron. A positive imbalance makes Vzz more positive, but uneven p orbitals, which aren't counted, often outweigh it.", "The isomer shift is against Ir metal, from the density at the nucleus by a straight line that is fitted to the measured shifts of 7 sites. So few sites make the known error itself unsure, and five of them are complex ions, which we calculated in salts of our own choice."]}, "run_times": {"this_property": ["r²SCAN+rVV10 single point with electric field gradients (10 atoms, 880 k-points): 2.0 min on 16 vCPUs (Intel Xeon).", "r²SCAN+rVV10 single point with electric field gradients on a coarser k-mesh as a check (10 atoms, 420 k-points): 4.6 min on 4 vCPUs (Intel Xeon).", "r²SCAN+rVV10 single point (10 atoms, 200 k-points): 24 s on 16 vCPUs (AMD EPYC).", "Together these used 57 vCPU-minutes."]}}